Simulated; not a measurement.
{"formula": "VBO3", "space_group": "R-3c", "property": "the gap in a hybrid made for molecules, with unscreened exchange at long range", "method": {"name": "a long-range corrected hybrid, starting from the crystal as relaxed in r²SCAN+U (U = 1 eV on V)", "program": "dft", "settings": {"hybrid": "CAM-B3LYP"}, "run_in": "CAM-B3LYP", "as_run": ["The DFT code calculated the crystal as relaxed in r²SCAN+U, with no atom moved and in its magnetic order, in CAM-B3LYP, which has 19% exact exchange at short range and 65% at long range, with parameters fitted to molecules."], "in_general": "CAM-B3LYP (Yanai et al., 2004) and LC-ωPBE (Vydrov and Scuseria, 2006) lack a crystal's screening. Spin–orbit coupling and zero-point motion are left out. Allowing for those, in our tests CAM-B3LYP's gaps were 1 to 3 eV too wide in semiconductors and main-group oxides, and LC-ωPBE's 4 to 5, reaching 5 and 7 with partly filled d shells. CAM-B3LYP was within about 1 eV in alkali halides and alkaline-earth fluorides. The DFT code gives the levels and the moments. Our own scripts find the band edges, taking levels between the k-mesh's points from a like hybrid of shorter range."}, "notes": ["The DFT code calculated the crystal as relaxed in r²SCAN+U, with no atom moved and in its magnetic order, in CAM-B3LYP, which has 19% exact exchange at short range and 65% at long range, with parameters fitted to molecules."], "structure": {"cell": {"a": 4.628, "c": 14.55}, "sites": [["V", "6b", 0, 0, 0], ["B", "6a", 0, 0, 0.25], ["O", "18e", 0.2976, 0, 0.25]], "relaxed_in": "r²SCAN+U (U = 1 eV on V)", "starting_structure": "a measured one from the Crystallography Open Database"}, "values": {"band_gap_by_CAM-B3LYP_in_eV": 6.47}, "notes_on_the_results": {"notes": ["Band gap (CAM-B3LYP): 6.47 eV, indirect, from a point near k = (0, 0.28, 0.75) to Γ. Both edges belong to the majority spin. The least direct gap within one spin is 6.58 eV, at Γ. r²SCAN+U's own gap is 1.13 eV, and its least direct gap within one spin is 1.21 eV. Here k is in the reciprocal axes of the conventional cell.", "Moments in CAM-B3LYP: V 1.60 (1.61 before) μB, with a net moment of 2.00 μB per formula unit."]}, "run_times": {"this_calculation": ["CAM-B3LYP single point (10 atoms, 108 k-points, spin-polarised): 39 s on 16 vCPUs (AMD EPYC).", "The DFT code, double-range-separated hybrid single point with band energies (10 atoms, 108 k-points, bands at 3 k-points, spin-polarised): 53 s on 16 vCPUs (Intel Xeon).", "Together these used 25 vCPU-minutes."]}}